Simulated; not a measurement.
{"formula": "Ca4Mn3SbO12", "space_group": "P-1", "property": "electric field gradients and quadrupole couplings", "method": {"name": "r²SCAN+U (U = 1.7 eV on Mn)", "program": "dft", "known_error": "In our tests on 74 crystals, none a known magnet or with a U, 83 quadrupole couplings lay typically 10% from the measured ones, but small ones can be far off, and in four salts with nearly degenerate d orbitals Fe's Mössbauer splittings were mostly 1.6 to 3 times too large."}, "notes": ["The gradients are for atoms at rest. Vzz is the tensor's principal value of largest size. A coupling is the size of eQVzz/h, for the isotope's tabulated quadrupole moment Q (Stone, IAEA, INDC(NDS)-0833, 2021). A site's number counts its element's sites in the structure's order.", "Spin–orbit coupling is left out, which can move the gradients at and beside Sb. In our tests it moved some heavy elements' by next to nothing, and Bi's in Bi₂Se₃ by over half.", "The gradients are those of the magnetic state, whose order, uneven filling of the orbitals or slight distortion can give a site a gradient or an asymmetry that the structure's symmetry forbids. Where it makes a site's atoms differ, the largest is given. An NQR line leaves out the hyperfine field of that order, which would split it.", "The remaining notes are on the crystal's structure and ground state.", "r²SCAN+U can choose the wrong magnetic order, or give one to a crystal that really has none."], "caution": "Some of these results are doubtful; see the notes after them.", "structure": {"cell": {"a": 5.336, "b": 5.403, "c": 7.62, "alpha": 90.07, "beta": 90.09, "gamma": 89.98}, "sites": [["Ca", "2i", 0.01, 0.5465, 0.7664], ["Ca", "2i", 0.4936, 0.0375, 0.7674], ["Mn", "1a", 0, 0, 0], ["Mn", "1b", 0, 0, 0.5], ["Mn", "1e", 0.5, 0.5, 0], ["Sb", "1h", 0.5, 0.5, 0.5], ["O", "2i", 0.0746, 0.0186, 0.2524], ["O", "2i", 0.1988, 0.2949, 0.5439], ["O", "2i", 0.216, 0.286, 0.964], ["O", "2i", 0.287, 0.7836, 0.9639], ["O", "2i", 0.2958, 0.7991, 0.5446], ["O", "2i", 0.4209, 0.5191, 0.2482]], "relaxed_in": "r²SCAN+U (U = 1.7 eV on Mn)", "starting_structure": "a calculated one from the Materials Project"}, "values": {"sites": {"Ca1": {"Vzz_1e21_V_per_m2": -2.19, "asymmetry": 0.78, "isotope": "43Ca", "quadrupole_coupling_size_MHz": 2.16, "highest_NQR_line_MHz": 0.434}, "Ca2": {"Vzz_1e21_V_per_m2": -2.46, "asymmetry": 0.86, "isotope": "43Ca", "quadrupole_coupling_size_MHz": 2.42, "highest_NQR_line_MHz": 0.478}, "Mn1": {"Vzz_1e21_V_per_m2": null}, "Mn2": {"Vzz_1e21_V_per_m2": -5.34, "asymmetry": 0.04, "isotope": "55Mn", "quadrupole_coupling_size_MHz": 42.6, "highest_NQR_line_MHz": 12.8}, "Mn3": {"Vzz_1e21_V_per_m2": 4.08, "asymmetry": 0.03, "isotope": "55Mn", "quadrupole_coupling_size_MHz": 32.6, "highest_NQR_line_MHz": 9.77}, "Sb": {"Vzz_1e21_V_per_m2": -0.99, "asymmetry": 0.77, "Vzz_axis": "at 39° to its shortest bond (to O)", "isotope": "121Sb", "quadrupole_coupling_size_MHz": 13.0, "highest_NQR_line_MHz": 3.57}, "O1": {"Vzz_1e21_V_per_m2": 11.2, "asymmetry": 0.08, "isotope": "17O", "quadrupole_coupling_size_MHz": 6.9, "highest_NQR_line_MHz": 2.07}, "O2": {"Vzz_1e21_V_per_m2": 11.3, "asymmetry": 0.11, "isotope": "17O", "quadrupole_coupling_size_MHz": 6.99, "highest_NQR_line_MHz": 2.09}, "O3": {"Vzz_1e21_V_per_m2": 10.5, "asymmetry": 0.02, "isotope": "17O", "quadrupole_coupling_size_MHz": 6.49, "highest_NQR_line_MHz": 1.95}, "O4": {"Vzz_1e21_V_per_m2": 10.5, "asymmetry": 0.03, "isotope": "17O", "quadrupole_coupling_size_MHz": 6.51, "highest_NQR_line_MHz": 1.95}, "O5": {"Vzz_1e21_V_per_m2": 11.3, "asymmetry": 0.1, "isotope": "17O", "quadrupole_coupling_size_MHz": 6.99, "highest_NQR_line_MHz": 2.09}, "O6": {"Vzz_1e21_V_per_m2": 11.1, "asymmetry": 0.11, "isotope": "17O", "quadrupole_coupling_size_MHz": 6.89, "highest_NQR_line_MHz": 2.06}}}, "ground_state": {"method": "r²SCAN+U", "program": "dft", "energy_above_hull_meV_per_atom": 18, "magnetic_order": "ferromagnetic"}, "notes_on_the_results": {"notes": ["In 10²¹ V/m², Vzz comes out as −0.39 (asymmetry 0.29) at Mn1. That isn't given as a value, since it changes much with the k-points.", "At Sb, a coarser mesh of k-points changes the gradient by 9%.", "By Löwdin's projections, Sb's p orbital along the axis of Vzz holds 0.60 electrons, and the two across it 0.59 each on average. These counts move charge from anions to cations, so they compare only between sites with like neighbours, and to about 0.03 electron. In our tests an imbalance of under 0.2 electron followed the gradient poorly.", "At Ca1, Ca2, Mn2, Mn3, O1, O2, O3, O4, O5 and O6, a coarser mesh of k-points may change the gradient by up to a quarter, or by 0.04 × 10²¹ V/m² where it is small.", "Where the asymmetry is near 1, Vzz's sign and axis say little.", "The remaining notes are on the crystal's structure and ground state.", "The electrons with a U may settle in several states, and this is the lowest that a search found in this cell.", "The ground state's Fermi level lies about 0.7 eV above a gap of about 0.7 eV, with 1 electron between them for every 20 atoms.", "The crystal comes out as a metal with its U, which suits insulators: a U favours moments, and an order of charges or orbitals that would open a gap can be missed."]}, "run_times": {"this_property": ["r²SCAN+U single point with electric field gradients, 2 runs (20 atoms, spin-polarised): 97 s (392 k-points) and 2.7 min (840 k-points) on 16 vCPUs (AMD EPYC).", "r²SCAN+U single point (20 atoms, 392 k-points, spin-polarised): 99 s on 16 vCPUs (AMD EPYC).", "Together these used 95 vCPU-minutes."]}}